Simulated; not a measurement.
{"formula": "CsLu7S11", "space_group": "Cmce", "property": "an insulator's optical gap, which is its quasiparticle gap less the exciton's binding", "method": {"name": "G₀W₀ with the Bethe–Salpeter equation, starting from the crystal as relaxed in r²SCAN+rVV10", "program": "dft", "as_run": ["Optical gap by G₀W₀ and the Bethe–Salpeter equation, in the DFT code, from r²SCAN's states on its structure from r²SCAN+rVV10. Spin–orbit coupling, phonons and the ions' screening are left out. G₀W₀'s gap includes the effect of the self-energy's off-diagonal terms."], "by_quantity": ["optical gap: G₀W₀ and the Bethe–Salpeter equation, for the lowest exciton, which may be dark or indirect; estimated for the indirect exciton, with the direct one at 3.28 eV"], "in_general": "The lowest singlet exciton's binding energy is taken off G₀W₀'s gap from r²SCAN. Spin–orbit coupling, phonons and the ions' screening are left out. The result missed 45 measured optical gaps above 3 eV by 0.4 eV on average, against HSE06's 0.8. It averaged 0.3 eV too low above 5 eV. Those tests extrapolated the basis, where this calculation takes the DFT code's correction for it, and their errors needn't hold where compact d or f levels form a band edge. None of these tests had the self-energy's off-diagonal terms. The DFT code calculates the quasiparticle levels and solves the equation. Our own scripts extrapolate both in k-points, apply the DFT code's correction for the incomplete basis and the effect of its off-diagonal terms, subtract the binding from the gap, and use the Wannier–Mott formula for an exciton that is too wide.", "caveats": ["No parameter was fitted to measurement, but r²SCAN is G₀W₀'s usual start here because it came nearest to measured gaps in tests, which may have included this crystal."]}, "caution": "Some of these results are doubtful; see the notes after them.", "structure": {"cell": {"a": 15.157, "b": 13.294, "c": 18.701}, "sites": [["Cs", "8f", 0, 0.0884, 0.0921], ["Lu", "8c", 0.25, 0.25, 0], ["Lu", "8d", 0.3764, 0, 0], ["Lu", "8f", 0, 0.0964, 0.6755], ["Lu", "16g", 0.127, 0.1742, 0.3269], ["Lu", "16g", 0.2434, 0.0797, 0.8409], ["S", "8e", 0.25, 0.2628, 0.25], ["S", "8f", 0, 0.0742, 0.4097], ["S", "8f", 0, 0.2377, 0.2464], ["S", "16g", 0.1263, 0.1612, 0.5824], ["S", "16g", 0.1277, 0.1727, 0.9166], ["S", "16g", 0.1294, 0.002, 0.7453], ["S", "16g", 0.2447, 0.0861, 0.4175]], "relaxed_in": "r²SCAN+rVV10", "starting_structure": "a measured one from the Crystallography Open Database"}, "values": {"optical_gap_by_G₀W₀_and_the_Bethe–Salpeter_equation_in_eV": "3.21 (estimated for the indirect exciton, with the direct one at 3.28 eV)", "energy_of_the_lowest_direct_exciton_by_G₀W₀_and_the_Bethe–Salpeter_equation_in_eV": 3.28, "excess_of_the_least_direct_gap_over_the_band_gap_by_G₀W₀_before_the_exciton_in_eV": 0.07, "binding_energy_of_the_exciton_that_the_optical_gap_counts_in_eV": 0.22, "band_gap_by_G₀W₀_before_the_exciton_in_eV": 3.43, "is_found_to_have_a_dark_or_weak_lowest_exciton_with_no_bright_line_within_0.4_eV_(counted_as_no_if_its_brightness_isn't_calculated)": false}, "notes_on_the_results": {"notes": ["Optical gap by G₀W₀ and the Bethe–Salpeter equation, in the DFT code, from r²SCAN's states on its structure from r²SCAN+rVV10. Spin–orbit coupling, phonons and the ions' screening are left out. G₀W₀'s gap includes the effect of the self-energy's off-diagonal terms.", "Band gap by G₀W₀: 3.43 eV, indirect, from Γ to the zone-boundary point k = (1, 0, 0). The least direct gap is 3.50 eV, at the zone-boundary point k = (1, 0, 0). Here k is in the reciprocal axes of the conventional cell. The band gap includes +0.22 eV from the DFT code's correction for its incomplete basis, and −0.06 eV from the self-energy's off-diagonal terms, which let the bands mix. The exciton's binding energy is calculated without either.", "On r²SCAN's bands, all moved by one shift, the equation binds the lowest singlet exciton by 0.22 eV below the least direct gap, with an electronic permittivity of 4.92 in the random-phase approximation, after numerical corrections to the 0.27 and 0.24 eV that meshes of 16 and 32 k-points give. G₀W₀'s own levels, by a run on a coarse mesh, hardly change that.", "The lowest singlet is dark, with an oscillator strength of only about 0.0002 per nm³. It sets the optical gap all the same, since it can still absorb a little, by itself or with a phonon. No bright line lies below the direct gap.", "Optical gap: 3.21 eV, with a numerical error of about 0.25 eV. That error's share from the basis isn't measured for this crystal, but is taken as 40% of G₀W₀'s correction for it, and at least 0.25 eV. The optical gap is an estimate of the indirect exciton's energy. Only the direct exciton is calculated, which lies at 3.28 eV, and the indirect one is taken to be bound as strongly. Light makes an indirect exciton only with a phonon, so absorption begins weakly.", "Where r²SCAN mixes Lu's filled 4f levels into the valence top, the off-diagonal terms can undo part of that and raise the top, though no second code has checked by how much. Any remark on the bands' order is for the states before they mix.", "The compact f levels of Lu converge very slowly with the basis in GW, so where they form a band edge, the gap rests on the DFT code's correction for that basis, and may be off by a few tenths of an eV. But its accuracy isn't established for Lu, where the error may be larger.", "The self-energy's off-diagonal terms, which G₀W₀ usually leaves out, are included here. They change its band gap by −0.06 eV, and that figure may be off by an amount that isn't measured for this crystal."], "on_the_method": {"caveats": ["The optical gap is an estimate of the indirect exciton's energy.", "The compact f levels of Lu converge very slowly with the basis in GW, so where they form a band edge, the gap rests on the DFT code's correction for that basis, and may be off by a few tenths of an eV. But its accuracy isn't established for Lu, where the error may be larger.", "The self-energy's off-diagonal terms, which G₀W₀ usually leaves out, are included here. They change its band gap by −0.06 eV, and that figure may be off by an amount that isn't measured for this crystal."], "uncertainty_of_the_calculation": {"optical gap": "0.25 eV"}}}, "run_times": {"this_calculation": ["G₀W₀@r²SCAN quasiparticle energies with their ground state, 2 runs (76 atoms, 4,778 bands, 100 eV screening cutoff): 8.0 min (2 k-points) and 15 min (3 k-points) on 60 vCPUs (AMD EPYC).", "G₀W₀@r²SCAN quasiparticle energies without the basis correction, with their ground state (76 atoms, 3 k-points, 4,778 bands, 100 eV screening cutoff): 4.4 min on 60 vCPUs (Intel Xeon).", "G₀W₀@r²SCAN quasiparticle energies with the basis correction, with their ground state (76 atoms, 3 k-points, 3,034 bands, 100 eV screening cutoff): 14 min on 60 vCPUs (Intel Xeon).", "G₀W₀@r²SCAN quasiparticle energies with the basis correction and off-diagonal terms, with their ground state (76 atoms, 3 k-points, 3,034 bands, 100 eV screening cutoff): 7.0 min on 60 vCPUs (Intel Xeon).", "r²SCAN+rVV10 single point with band energies (76 atoms, 8 k-points, bands at 1 k-point): 31 s on 16 vCPUs (AMD EPYC).", "r²SCAN single point, 2 runs (76 atoms): 27 s (8 k-points) and 1.7 min (32 k-points) on 16 vCPUs (Intel Xeon).", "r²SCAN single point with band energies, 5 runs (76 atoms): from 61 s (8 k-points, bands at 8 k-points) to 4.0 min (32 k-points, bands at 53 k-points) on 16 vCPUs, summing to 9.8 min.", "r²SCAN DFPT permittivity and Born charges with their ground state (76 atoms, 16 k-points, 72-point k-mesh for the field's response in a reduced basis): 59 min on 32 vCPUs (AMD EPYC).", "BSE@r²SCAN singlet and triplet excitons with their ground state and RPA screening, 2 runs (76 atoms, 4 k-points, 53 valence and 12 conduction bands, 1,513 empty bands in the screening, 50 eV screening cutoff): 47 to 52 min each on 16 vCPUs (Intel Xeon).", "BSE@r²SCAN singlet and triplet excitons with their ground state and RPA screening, 2 runs (76 atoms): 84 min (8 k-points, 53 valence and 12 conduction bands, 1,513 empty bands in the screening, 50 eV screening cutoff) and 4.8 h (4 k-points, 305 valence and 37 conduction bands, 4,937 empty bands in the screening, 110 eV screening cutoff) on 32 vCPUs (Intel Xeon).", "BSE@r²SCAN singlet and triplet excitons with their ground state and RPA screening, 2 runs (76 atoms, 53 valence and 12 conduction bands, 1,513 empty bands in the screening, 50 eV screening cutoff): 1.8 h (16 k-points) and 4.4 h (32 k-points) on 60 vCPUs (AMD EPYC).", "BSE@G₀W₀@r²SCAN singlet exciton with its quasiparticle energies and ground state, out of memory (76 atoms, 16 k-points, 53 valence and 12 conduction bands, 4,278 empty bands in the screening, 100 eV screening cutoff): 2 s on 32 vCPUs (Intel Xeon).", "BSE@G₀W₀@r²SCAN singlet exciton with its quasiparticle energies and ground state, out of memory (76 atoms, 16 k-points, 53 valence and 12 conduction bands, 4,278 empty bands in the screening, 100 eV screening cutoff): 9 s on 60 vCPUs (AMD EPYC).", "BSE@G₀W₀@r²SCAN singlet exciton with its quasiparticle energies and ground state (76 atoms, 4 k-points, 53 valence and 12 conduction bands, 4,278 empty bands in the screening, 100 eV screening cutoff): 6.0 h on 32 vCPUs (Intel Xeon).", "Together these used 873 vCPU-hours."]}}